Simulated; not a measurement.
{"formula": "AlVO4", "space_group": "I-4", "property": "point defect", "of": {"defect": "F on O's site"}, "method": {"name": "r²SCAN supercell at one k-point, searched from several starting structures in PBEsol, corrected for its size, and set against HSE06's band edges", "program": "VASP 6.6.1, with our DFT code for the band edges and the permittivity, and pydefect 0.10.1 for the correction"}, "notes": ["Charges from +1 to −3 were calculated, in a supercell of 48 atoms whose images lie 11.1 Å apart. There, at one mean-value k-point, away from Γ, VASP relaxed 22 defect structures with PBEsol, and then, with r²SCAN, the best at each charge that the defect held. A relaxation stops, often at its first step in the second functional, once it is predicted to gain under 4 meV more in the first or 8 meV in the second, and that gain is counted. One that runs out of steps may have up to 50 meV left. The size correction (after Kumagai and Oba) uses a static permittivity of 4.4 to 4.5 by axis.", "Only the nearest neighbours are listed, so longer bonds may be left out.", "The remaining notes are on the crystal's structure and ground state.", "In our tests on thirteen oxides of pentavalent V, the gap in r²SCAN was from 13% narrower than the measured one to 30% wider, and more often wider."], "caution": "Some of these results are doubtful; see the notes after them.", "values": {"stable_charges": null, "transition_levels": null, "formation_energy_with_fermi_level_at_valence_band_top_eV": null, "formation_energy_with_fermi_level_in_mid_gap_eV": null}, "structure": {"cell": {"a": 5.547, "c": 7.937}, "sites": [["Al", "2a", 0, 0, 0], ["V", "2c", 0, 0.5, 0.25], ["O", "8g", 0.0438, 0.2536, 0.1267]], "relaxed_in": "r²SCAN", "starting_structure": "a calculated one from the Open Quantum Materials Database"}, "ground_state": {"method": "r²SCAN", "program": "our DFT code", "energy_above_hull_meV_per_atom": 40, "magnetic_order": "none"}, "notes_on_the_results": {"notes": ["The band edges are HSE06's, by our DFT code, 5.0 eV apart. Aligned by the mean electrostatic potential, HSE06's valence-band top lies 0.74 eV below r²SCAN's, and its conduction-band bottom 0.50 eV above r²SCAN's, whose gap is 3.78 eV with the supercell's settings. Unless it is said below, a deep level stays put while those edges move, so its depth changes by that edge's shift.", "The defect's levels aren't settled, since at a charge of −2 a run didn't finish or didn't settle.", "The study goes on without counting those runs of the defect, so none of the numbers below is settled. As the Fermi level rises through the gap, the defect's charge goes from +1 to 0. (+1/0) lies 3.05 eV above the valence-band top and 1.96 eV below the conduction-band bottom. A missing state could only deepen the donor level.", "At a charge of +1, it has 1 Al at 1.81 Å and 1 V at 1.86 Å, where O had 1 V at 1.70 Å and 1 Al at 1.75 Å. At a charge of 0, with one unpaired electron and 91% of the atoms' spin on one V, it has 1 Al at 1.74 Å and 1 V at 1.94 Å, where O had 1 V at 1.70 Å and 1 Al at 1.75 Å.", "Formation energy, not settled: 1.22 eV with the Fermi level in mid-gap (−1.29 eV at the valence-band top and 1.76 eV at the conduction-band bottom), under the conditions of growth that favour the defect most, with chemical potentials, counted from the elements at 0 K, of −3.11 eV for F and −1.40 eV for O, in equilibrium with solid Al₂O₃ from the Materials Project, solid V₂O₅ from our own calculations, solid AlF₃ from the Materials Project and solid V₆O₁₃ from the Materials Project. Where the energy is below zero, the defect would form until it had moved the Fermi level. These energies put the crystal 6 meV per atom above its competing phases of other formulas, which is within the functional's error, so it is taken as level with them, which narrows the chemical potentials' range or fixes them.", "At a charge of 0 the defect can capture a hole from the valence-band top, which frees 3.05 eV. Its luminescence isn't settled, since its levels aren't, so these numbers are only for information. The atoms then move, by 1.9 amu^½ Å in mass-weighted distance, and give 1.06 eV to phonons, so the emission peaks at 1.99 eV. Of that relaxation, 0.35 eV is the correction for the cell's size, mostly for the ions' polarisation beyond it. The motion and its forces are only those within the cell. By the forces that set off that motion, the phonons' mean energy is 106 meV, and so the Huang–Rhys factor is 10. That makes the band 0.79 eV wide at half its height in the cold, and 0.80 eV at 300 K. The two states' parabolas cross 0.93 eV up, which is the classical barrier to capture without light. Any error in HSE06's gap passes into these energies.", "At a charge of −2 at least one starting structure didn't settle, or rearranged the whole cell, and is left out. At a charge of −1 the extra electrons spread widely from each of the search's usual starting structures that settled in PBEsol, whose conduction band lies too low. A DX centre isn't ruled out.", "The remaining notes are on the crystal's structure and ground state.", "The crystal's relaxation moved far from the starting structure.", "The crystal lies 40 meV per atom above another structure of this formula, one from the Materials Project in space group P-1."], "on_the_method": {"known_error": "Twenty donors' levels were 0.15 eV from measured ones on average, but the seven deeper than 0.1 eV were 0.4 off and the worst 1.4; formation energies were 0.5 eV off for Schottky and Frenkel pairs, nearly all in halides, and a like calculation of neutral oxygen vacancies was 0.8 eV off."}}, "run_times": {"this_property": ["Our DFT code, r²SCAN single point (6 atoms, 4×4×4 k-mesh): 5 s on 4 vCPUs (AMD EPYC).", "Our DFT code, HSE06 single point with band energies (6 atoms, 4×4×4 k-mesh, bands at 1 k-point): 13 s on 16 vCPUs (AMD EPYC).", "Our DFT code, r²SCAN single point with band energies (6 atoms, 6×6×6 k-mesh, bands at 4 k-points): 6 s on 4 vCPUs (AMD EPYC).", "Our DFT code, r²SCAN DFPT Γ-point phonons, permittivity and Born charges with their ground state (6 atoms, 4×4×4 k-mesh, further k-points of its own for the field's response): 20 s on 4 vCPUs (AMD EPYC).", "pydefect, finite-size charge corrections, 26 runs: 2 to 3 s each on 4 vCPUs (AMD EPYC), summing to 59 s.", "Its runs, timed or not, include those on the perfect crystal, and any on an element, but not those behind its hull of competing phases."]}}